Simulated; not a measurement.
{"formula": "Li3TaO4", "space_group": "C2/c", "property": "point defect", "of": {"defect": "C on O's site", "site": ["O", "8f", 0.1657, 0.3762, 0.8625]}, "method": {"name": "HSE06 supercell at one k-point, with the atoms held where r²SCAN left them after a search in PBEsol, and corrected for its size", "program": "VASP 6.6.1, with our DFT code for the band gap and the permittivities, and pydefect 0.10.1 for the correction", "known_error": "Only two deep acceptors' levels were checked, which were 0.06 and 0.13 eV deeper than measured."}, "notes": ["In such a compound of Ta, HSE06's gap may be too wide as well as too narrow, and the levels' depths err with it.", "The remaining notes are on the crystal's structure and ground state.", "In a wide-gap oxide of Ti, V, Nb, Ta, Mo or W, the gap in r²SCAN is typically 0 to 15% below the measured edge of absorption, by our tests."], "caution": "Some of these results are doubtful; see the notes after them.", "structure": {"cell": {"a": 8.478, "b": 8.494, "c": 9.28, "beta": 117.06}, "sites": [["Li", "8f", 0.0413, 0.1023, 0.1251], ["Li", "8f", 0.1809, 0.3767, 0.3637], ["Li", "8f", 0.1869, 0.1186, 0.8862], ["Ta", "8f", 0.0796, 0.3583, 0.6248], ["O", "8f", 0.0578, 0.3904, 0.1126], ["O", "8f", 0.0606, 0.1372, 0.6179], ["O", "8f", 0.1657, 0.3762, 0.8625], ["O", "8f", 0.1956, 0.1249, 0.3678]], "relaxed_in": "r²SCAN", "starting_structure": "a measured one from the Crystallography Open Database"}, "values": {"host_band_gap_eV": 6.21, "stable_charges": null, "transition_levels": [{"charges": "+4/-1", "above_valence_band_eV": null, "below_conduction_band_eV": null}, {"charges": "-1/-2", "above_valence_band_eV": 3.33, "below_conduction_band_eV": 2.89}]}, "ground_state": {"method": "r²SCAN", "program": "our DFT code", "energy_above_hull_meV_per_atom": 0, "magnetic_order": "none"}, "notes_on_the_results": {"notes": ["Charges from +4 to −2 were calculated, in a supercell of 128 atoms whose images lie 9.3 Å apart. There, at one mean-value k-point, away from Γ, VASP relaxed 22 defect structures with PBEsol, and then, with r²SCAN, the best at each charge that the defect held. A relaxation stops, often at its first step in the second functional, once it is predicted to gain under 4 meV more in the first or 8 meV in the second, and that gain is counted. One that runs out of steps may have up to 50 meV left. The size correction (after Kumagai and Oba) uses a static permittivity of 14 to 21 by axis. Of three sites it is on the one that is lowest at a charge of −2, by 1.35 and 1.35 eV in PBEsol. Its other charges were started only there, and on another site its levels may differ. Of the four sites that O has, only three were calculated.", "VASP then ran HSE06 on eight of the defect's structures and on the perfect cell, with the atoms held. Those are the states that were stable in r²SCAN or might become so, and the hybrid hasn't tested any other charge. The valence-band top is the perfect cell's highest level, moved by r²SCAN's step from its k-point to the true top, and the gap of 6.2 eV is HSE06's by our DFT code. These values leave out spin–orbit coupling, which narrows the ground state's gap by 0.05 eV.", "The study in r²SCAN has these doubts. The closed shell at a charge of 0 came out unstable beside a stable open one, from whose structure it wasn't started. So a lower form or spin of it may have been missed, and its energy and levels aren't settled. That charge may be the lowest in mid-gap, so the energy there isn't settled. The hybrid ran only on its structures, so a level beside a charge of 0 isn't settled here either.", "As the Fermi level rises through the gap, the defect's charge seems to go from +4 to −1, then −2. (+4/−1) isn't settled, and came out 3.14 eV above the valence-band top and 3.07 eV below the conduction-band bottom. It takes more than one electron at once (negative U), and there the charge +3 lies 0.43 eV higher, +2 lies 0.39 eV higher, +1 lies 0.13 eV higher and 0 lies 0.41 eV higher. (−1/−2) lies 3.33 eV above the valence-band top and 2.89 eV below the conduction-band bottom.", "Counting from the valence-band top, the study from r²SCAN's energies, in the same gap, has (+4/−1) at 3.05 eV; (−1/−2) at 3.44 eV. Not all of that study's levels are settled.", "At a charge of −2, it has 2 Ta at 1.94 to 2.00 Å and 4 Li at 2.10 to 2.24 Å, where O had 2 Ta at 1.99 to 2.14 Å and 3 Li at 2.09 to 2.20 Å. At a charge of −1, with one unpaired electron and 56% of the atoms' spin on one C, it has 2 Ta at 2.02 to 2.12 Å and 4 Li at 2.10 to 2.26 Å, where O had 2 Ta at 1.99 to 2.14 Å and 3 Li at 2.09 to 2.20 Å. At a charge of +4, it has 2 O at 1.32 Å and 1 Li at 2.27 Å, where O had 2 Ta at 1.99 to 2.14 Å and 3 Li at 2.09 to 2.20 Å (of which 2 Li are now 2.44 to 3.47 Å away and 2 Ta are now 2.98 to 3.88 Å away), and lies 1.7 Å off the site, and one Li atom has moved 1.0 Å off its site.", "At a charge of +2, HSE06 leaves a force of 0.8 eV/Å, net of any in the perfect cell, on an atom of a localised state that misses being stable by 0.39 eV, so that state might gain up to some tenths of an eV by relaxing.", "No charge more positive than +4 was calculated, though it may reach one, so a level may be missing. Only the nearest neighbours are listed, so longer bonds may be left out."]}, "run_times": {"this_property": ["Our DFT code, r²SCAN single point (32 atoms, 32 k-points): 11 s on 4 vCPUs (AMD EPYC).", "Our DFT code, HSE06 single point with band energies (32 atoms, 18 k-points, bands at 3 k-points): 64 s on 16 vCPUs (AMD EPYC).", "Our DFT code, r²SCAN single point with band energies (32 atoms, 72 k-points, bands at 4 k-points): 7 s on 16 vCPUs (AMD EPYC).", "Our DFT code, r²SCAN DFPT Γ-point phonons, permittivity and Born charges with their ground state (32 atoms, 32 k-points, further k-points of its own for the field's response): 52 s on 16 vCPUs (AMD EPYC).", "pydefect, finite-size charge corrections, 38 runs: 2 to 9 s each on 4 vCPUs, summing to 2.1 min.", "Its runs, timed or not, include those on the perfect crystal, and the semilocal search for the defect's structures."]}}